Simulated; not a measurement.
{"formula": "BaTiO3", "space_group": "P4mm", "property": "point defect", "of": {"defect": "W on Ti's site"}, "method": {"name": "r²SCAN supercell at one k-point, searched from several starting structures in PBEsol, relaxed in VASP, given its energies by single points in our DFT code, corrected for its size, and set against HSE06's band edges, with VASP's changes of energy in a larger supercell of 130 atoms", "program": "VASP 6.6.1 for the supercells' structures, with our DFT code for their energies, our DFT code for the band edges and the permittivity, and pydefect 0.10.1 for the correction", "known_error": "Twenty-nine levels of Ti to Cu, nearly all in tetrahedral semiconductors, were 0.2 eV from measured ones on average, but both in gaps of over 3.5 eV were 0.8 too high; formation energies were 0.5 eV off for Schottky and Frenkel pairs, nearly all in halides, and a like calculation of neutral oxygen vacancies was 0.8 eV off; those tests had no larger supercell and no 4d or 5d guest. All those tests but the oxygen vacancies' had VASP's energies for the supercells, and not our DFT code's. The cells weren't relaxed again in our DFT code, which would usually change the energies only slightly. A capture's relaxation and emission peak are more sensitive to that."}, "notes": ["Where W has a partly filled d or f shell, its levels are less sure, since r²SCAN misplaces such a shell.", "Each charge's spin was chosen at a k-point that splits degenerate levels, and in PBEsol unless another came close there, so a higher one may be the true one. Only the nearest neighbours are listed, so longer bonds may be left out. In such a compound of Ti, HSE06's gap may be too wide as well as too narrow, and the levels' depths err with it. The edges' error also passes into the formation energies of charged states, and of those with a shallow or localised carrier.", "Spin–orbit coupling is left out, though it is strong in the 5d shell of W, so any level or spin that involves that shell is less sure.", "The remaining notes are on the crystal's structure and ground state.", "The gap in r²SCAN is typically 20 to 30% too narrow, by our tests."], "caution": "Some of these results are doubtful; see the notes after them.", "values": {"host_band_gap_eV": 3.31, "stable_charges": [2, 1, 0], "further_charges_may_be_stable": true, "transition_levels": [{"charges": "+2/+1", "above_valence_band_eV": 3.11, "below_conduction_band_eV": 0.2, "kind": "electron localised at the defect"}, {"charges": "+1/0", "above_valence_band_eV": null, "below_conduction_band_eV": null}], "formation_energy_with_fermi_level_at_valence_band_top_eV": {"+2": -5.79, "+1": -2.67, "0": null}, "formation_energy_with_fermi_level_in_mid_gap_eV": -2.47, "growth_for_these_energies": {"favours_the_defect": "most", "chemical_potentials_from_elements_at_0_K_eV": {"W": 0.0, "Ti": -3.41}, "in_equilibrium_with": ["elemental W", "solid Ba₃W₂O₉ from the Materials Project"]}, "unpaired_electrons": {"+2": 0, "+1": 1}, "capture_of_a_carrier": {"charge_before": 1, "captures": "hole", "zero_phonon_line_eV": 3.11, "relaxation_energy_eV": 0.53, "mean_phonon_energy_meV": 77, "huang_rhys_factor": 6.9, "classical_barrier_to_nonradiative_capture_eV": 3.1, "emission_peak_if_radiative_eV": 2.58, "emission_width_at_300_K_eV": 0.5}}, "structure": {"cell": {"a": 3.972, "c": 4.113}, "sites": [["Ba", "1a", 0, 0, 0], ["Ti", "1b", 0.5, 0.5, 0.4819], ["O", "1b", 0.5, 0.5, 0.0391], ["O", "2c", 0.5, 0, 0.5222]], "relaxed_in": "r²SCAN", "starting_structure": "a measured one from the Crystallography Open Database"}, "ground_state": {"method": "r²SCAN", "program": "our DFT code", "energy_above_hull_meV_per_atom": 0, "magnetic_order": "none"}, "notes_on_the_results": {"notes": ["By its imaginary polar vibration the perfect crystal would distort at 0 K, and these numbers are for the undistorted form.", "Charges from +2 to 0 were calculated, in a supercell of 60 atoms whose images lie 9.8 Å apart. There, at one mean-value k-point, away from Γ, VASP relaxed twelve defect structures with PBEsol, and then, with r²SCAN, the best at each charge that the defect held. A relaxation stops, often at its first step in the second functional, once it is predicted to gain under 4 meV more in the first or 8 meV in the second, and that gain is counted. One that runs out of steps may have up to 50 meV left. The size correction (after Kumagai and Oba) uses a static permittivity taken as 21 to over 200 by axis. In our DFT code's perturbation theory with r²SCAN a polar vibration is imaginary, at 129i cm⁻¹, so the crystal has no static permittivity of its own, and that vibration is taken as real and very soft.", "Aligned by the mean electrostatic potential, HSE06's valence-band top lies 0.71 eV below r²SCAN's, and its conduction-band bottom 0.42 eV above r²SCAN's, whose gap is 2.18 eV with the supercell's settings. Unless it is said below, a deep level stays put while those edges move, so its depth changes by that edge's shift.", "The formation energies and levels are from single points in our DFT code with r²SCAN, at the same k-point, on the structures that VASP relaxed: the perfect cell's and the defect's at charges of +2 and 0, and also as the trapped electron distorts it. The elements' energies are our DFT code's too, as the chemical potentials are. The structures, the spins, the orbitals that decide which states count, the band masses, the changes in the larger supercell and the relaxation that follows a capture are VASP's. So are r²SCAN's own gap and band edges above, and the energy by which the perfect crystal traps a carrier, which therefore compares only roughly with the energies here.", "With r²SCAN, VASP also relaxed the states that are stable or nearly so in a larger supercell, of 130 atoms whose images lie 12.6 Å apart, and corrected them likewise. That changed their energies by +0.11 eV at +2 and −0.06 eV at +1 with the electron trapped. The results include those changes, while the structures, the relaxation that follows a capture and any other state's energy are the first cell's. Counting from the valence-band top, the first cell alone gave (+2/+1) at 3.28 eV; (+1/0) not settled. A still larger cell might move (+2/+1) and the formation energy by up to as much again, either way.", "At the level (+2/+1) the electron is localised on a single Ti (one with 6 O neighbours). Its energy is taken from the orbital that it fills, in the distorted cell with that orbital empty, since r²SCAN would spread it out, and moves with the conduction-band bottom from r²SCAN to HSE06. The level (+1/0) isn't given: a further electron may well be held like the one before it, but this method can't show how deeply. It isn't known whether the defect can turn negative.", "At a charge of +2, it has 6 O at 1.85 to 2.08 Å, where Ti had 5 O at 1.82 to 1.99 Å. At a charge of +1 the defect has the localised electron. 59% of its orbital is on one Ti, with 9% on one W nearby. The Ti's 6 bonds to O, of 1.96 to 2.21 Å, change by between −0.07 and +0.14 Å.", "At a charge of +1 the defect can capture a hole from the valence-band top, which frees 3.11 eV. The atoms then move, by 1.2 amu^½ Å in mass-weighted distance, and give 0.53 eV to phonons, so the emission peaks at 2.58 eV. Of that relaxation, 0.27 eV is the correction for the cell's size, mostly for the ions' polarisation beyond it. The motion and its forces are only those within the cell. By the forces that set off that motion, the phonons' mean energy is 77 meV, and so the Huang–Rhys factor is 6.9. That makes the band 0.48 eV wide at half its height in the cold, and 0.50 eV at 300 K. The two states' parabolas cross 3.1 eV up, which is the classical barrier to capture without light. Any error in HSE06's gap passes into these energies. Stiff modes rule the phonons' mean energy, so the Huang–Rhys factor is a lower bound. This isn't the light of a transition within W's own d or f shells, which wasn't calculated. The hole is taken from its band's edge, though by this method it first traps itself in this crystal, by perhaps 0.20 eV, which would lower the zero-phonon line by as much. In our tests in GaN, this method's emission peaks were 0.15 to 0.9 eV too low.", "These numbers aren't settled, and are only for information. With the Fermi level at the valence-band top, the formation energy came out at 0.64 eV or less at a charge of 0. A bound isn't a run's energy, but that of the next charge with a weakly bound carrier added.", "O₂ is taken as no richer than at 1000 K and 1 bar, and all else is at 0 K. With the Fermi level less than 2.89 eV above the valence-band top its energy is below zero, so it would form until it had pushed the Fermi level back.", "Another form of this crystal is 2 meV per atom lower, so this one may be unstable to a distortion that this supercell can't hold."]}, "run_times": {"this_property": ["Our DFT code, r²SCAN single point, 5 runs: from 5 s (5 atoms, 128 k-points) to 89 s (60 atoms, 1 k-point, spin-polarised) on 4 vCPUs, summing to 3.8 min.", "Our DFT code, HSE06 single point (5 atoms, 128 k-points): 11 s on 16 vCPUs (AMD EPYC).", "Our DFT code, r²SCAN single point with band energies, 2 runs (5 atoms, 250 k-points): 5 s (bands at 4 k-points) and 15 s (bands at 22 k-points) on 4 vCPUs.", "Our DFT code, r²SCAN DFPT Γ-point phonons, permittivity and Born charges with their ground state (5 atoms, 250 k-points, further k-points of its own for the field's response): 31 s on 4 vCPUs (Intel Xeon).", "pydefect, finite-size charge corrections, 17 runs: 2 to 9 s each on 4 vCPUs, summing to 56 s.", "Its runs, timed or not, include those on the perfect crystal, and any on an element, but not those behind its hull of competing phases."]}}